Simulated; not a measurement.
{"formula": "Cr3FePd12", "space_group": "P4/mmm", "property": "orbital make-up of the electronic states", "method": {"name": "r²SCAN, with Löwdin's projections of the states", "program": "our DFT code", "known_error": "In our tests on 61 crystals, our DFT code and VASP agreed within 0.05 eV on a centre and 1 point on a share nine times in ten, but another choice of orbitals often changes a share by 10 to 60% of itself, and typically moves a centre by 0.1 eV, or by 0.3 for an early metal's d and 0.7 for a metal's p."}, "notes": ["Our DFT code projects the states on free atoms' orbitals, made orthogonal by Löwdin's method, and our own script averages over energy, so counts and shares are approximate.", "A shell's centre is the mean energy of the middle 80% of its filled states, over all its element's atoms, and its marks are the means around their 10% and 90% points. Its count includes its share of the bonds, so a formally empty shell has one too.", "Energies are from the Fermi level, and states are counted down to −12 eV, or −17 for Cr 3d. A shell may have gaps between its marks, so its centre is a mean and needn't be a level. Weight in a distant band can pull a mark far out, and the centre too.", "Densities of states are of both spins, and are converged to about 5%, except beside narrow peaks and in dips. Those at the Fermi level are averaged over about 0.1 eV, so beside a steep edge they take in its tail.", "The rest of the states lies in shells that aren't named, such as most elements' outer s, or in no orbital, as between the atoms. Most metals' empty p shells aren't projected on, so their neighbours' counts and shares take in part of that weight.", "The remaining notes are on the crystal's structure and ground state.", "r²SCAN puts the magnetic metals Cr, Fe and Co too low in energy beside many of their compounds, so one that has been made can seem unstable, most of all where that element is among its competing phases.", "r²SCAN can give a metal moments that are too large, or that the real one lacks, and can choose the wrong order."], "structure": {"cell": {"a": 3.89, "c": 15.512}, "sites": [["Cr", "1a", 0, 0, 0], ["Cr", "2g", 0, 0, 0.2515], ["Fe", "1b", 0, 0, 0.5], ["Pd", "1c", 0.5, 0.5, 0], ["Pd", "1d", 0.5, 0.5, 0.5], ["Pd", "2h", 0.5, 0.5, 0.2518], ["Pd", "4i", 0, 0.5, 0.1256], ["Pd", "4i", 0, 0.5, 0.378]], "relaxed_in": "r²SCAN", "starting_structure": "a calculated one from the Alexandria database"}, "values": {"filled_shells": {"Cr 3d": {"electrons_per_atom": 4.8, "centre_eV": -1.8, "lower_mark_eV": -4.3, "upper_mark_eV": -0.3}, "Fe 3d": {"electrons_per_atom": 6.3, "centre_eV": -4.04, "lower_mark_eV": -5.4, "upper_mark_eV": -1.1}, "Pd 4d": {"electrons_per_atom": 9.3, "centre_eV": -2.83, "lower_mark_eV": -4.8, "upper_mark_eV": -0.8}}, "states_at_the_fermi_level_per_eV_per_atom": 1.19, "mean_states_per_eV_per_atom_in_ranges_from_the_fermi_level": {"−1.5 to 0 eV": 1.36, "−0.3 to 0 eV": 1.39, "0 to 0.3 eV": 0.78, "0 to 1.5 eV": 0.55}, "shares_at_the_fermi_level_percent": {"Pd 4d": 64, "Cr 3d": 24, "Fe 3d": 4, "the rest": 8}, "states_at_the_fermi_level_per_eV_per_atom_of_its_element": {"Cr 3d": 1.55, "Fe 3d": 0.67, "Pd 4d": 1.01}}, "ground_state": {"method": "r²SCAN", "program": "our DFT code", "energy_above_hull_meV_per_atom": 7, "magnetic_order": "antiferromagnetic"}, "notes_on_the_results": {"notes": ["Within 1.5 eV of the Fermi level the density of states, per eV and atom and averaged over about 0.1 eV, is highest (1.80) at the lower end of that range. Within 1.5 eV of the Fermi level it is lowest (0.39) at +1.10 eV."]}, "run_times": {"this_property": ["Our DFT code, r²SCAN single point with density of states (32 atoms, 147 k-points, 720-point k-mesh for the density of states, spin-polarised): 2.5 min on 16 vCPUs (AMD EPYC)."]}}